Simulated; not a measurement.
{"formula": "CoCN2", "space_group": "P6_3/mmc", "property": "electronic permittivity and Born charges", "method": {"name": "HSE06 perturbation theory, with the ions held, on the structure from r²SCAN, in its magnetic order", "program": "dft", "known_error": "In our tests of HSE06 on 15 magnetic insulators, beside four in which it gave no value or didn't finish, the electronic permittivity was typically 6% from the measured one, and no crystal's mean error was much over 10%, except in two compounds of Eu, whose values were 20 and 51% too high."}, "notes": ["The indices and the reflectance, at normal incidence, hold well below the gap and above the vibrations, and the polarisability is by Clausius and Mossotti's relation. A single permittivity is a mean over directions, and the single index and the reflectance follow from the mean electronic permittivity. The principal indices are listed lowest first, and the birefringence is their spread.", "Tensors have x along a and y in the plane of a and b, and a Born tensor is that of the atom at its site's listed position, with a row for each direction of the field.", "The structure's stability wasn't tested in HSE06.", "The remaining notes are on the crystal's structure and ground state.", "r²SCAN can choose the wrong magnetic order, or give one to a crystal that really has none.", "r²SCAN puts the magnetic metals Cr, Fe and Co too low in energy beside many of their compounds, so this crystal's energy above the hull may be too high."], "caution": "Some of these results are doubtful; see the notes after them.", "values": {"electronic_permittivity": 5.03, "refractive_index": 2.24, "principal_refractive_indices": [1.895, 1.895, 2.811], "birefringence": 0.916, "reflectance_below_the_gap": 0.147, "electronic_polarisability_Å3_per_formula_unit": 5.57, "electronic_permittivity_tensor": [[3.59, 0, 0], [0, 3.59, 0], [0, 0, 7.9]], "born_charges_e": [{"site": "Co", "mean": 2.47, "tensor": [[2.02, 0, 0], [0, 2.02, 0], [0, 0, 3.37]]}, {"site": "C", "mean": 1.93, "tensor": [[0, 0, 0], [0, 0, 0], [0, 0, 5.78]]}, {"site": "N", "mean": -2.2, "tensor": [[-1.01, 0, 0], [0, -1.01, 0], [0, 0, -4.58]]}]}, "structure": {"cell": {"a": 3.171, "c": 9.345}, "sites": [["Co", "2a", 0, 0, 0], ["C", "2c", "1/3", "2/3", 0.25], ["N", "4f", "1/3", "2/3", 0.1187]], "relaxed_in": "r²SCAN", "starting_structure": "a calculated one from the Materials Project"}, "ground_state": {"method": "r²SCAN", "program": "dft", "energy_above_hull_meV_per_atom": 109, "magnetic_order": "antiferromagnetic"}, "notes_on_the_results": {"notes": ["Where the gap without exact exchange is narrow or closed, as it is here, HSE06's electronic permittivity can be far off.", "The remaining notes are on the crystal's structure and ground state.", "Without a U, the gap in r²SCAN of a compound with moments on an open d shell can be several times too narrow."]}, "run_times": {"this_property": ["HSE06 single point (8 atoms, 147 k-points, spin-polarised): 15 s on 16 vCPUs (AMD EPYC).", "HSE06 DFPT permittivity and Born charges with their ground state (8 atoms, 147 k-points, further k-points of its own for the field's response, spin-polarised): 2.5 min on 16 vCPUs (Intel Xeon).", "Together these used 44 vCPU-minutes."]}}